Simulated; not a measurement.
{"material": "amorphous SiO₂/largely crystalline HfO₂ with an oxide layer of 50% Ag and 50% Ge", "family": "dipole layers between amorphous silica and largely crystalline hafnia", "design": {"dopant": "Ag", "codopant": "Ge", "share": 50}, "added_cations_1e14_per_cm2": {"Ag": 3.63, "Ge": 3.63}, "method": "Learned potentials made this structure. NEP89 quenched the two films, and PET-MAD relaxed them, and then, with every mass set to 25 u, melted the middle of the stack at 5000 K, held it at 3200 K for 4.5 ps, cooled it to 1400 K in 9 ps and then to 100 K, and relaxed it. r²SCAN at 500 eV (PAW, Γ point, dipole correction) then relaxed it for up to 12 steps, towards 0.12 eV/Å. Atoms tagged 0 stayed where the potentials put them, and those tagged 2 moved as one body. The undoped stacks' and crystalline oxides' values were calculated beforehand in the DFT code, with the same PAW files. A threshold shift is the vacuum step of a blank, which is the same stack with a layer of HfO₂, less this stack's.", "check_against_measurements": "This method missed its check: for six elements, differences between mean shifts were 0.32 V off, where 0.25 was allowed and predicting no change gives 0.44. That supports a large change's direction, and not its size. The other quantities are unchecked. No measured shift was compared for Ag. No measured shift was compared for Ge.", "limits": "There is no silicon channel, gate metal or fixed charge, and the layer was put at the interface by hand. The potentials have no explicit long-range electrostatics. PET-MAD's energies favour large dipoles more than r²SCAN's do, so it probably exaggerates differences between layers. The slab's free faces can set its gap. The melt's height is fixed by an assumed volume for each oxide, which the added thickness mostly repeats.", "note": "This is one small glass. Its step scatters from glass to glass by 0.6 to 1.2 V, depending on the layer, so only the mean of many is a prediction. A state's shares are as the DFT code divides it among the atoms, and another division would give other shares.", "zero_of_the_shifts": "The blank only adds HfO₂ to HfO₂, which should shift nothing, yet its vacuum step lies 0.26 ± 0.05 V from that of the stack with no layer, for an unknown cause. So the zero of these shifts is unsure by about that much, and those from the blank were mostly more negative than the measured ones.", "threshold_shift_of_all_cells_V": {"mean": -0.768, "standard_error": 0.079, "cells": 123, "mean_from_the_stack_with_no_layer": -0.512}, "r2SCAN": {"vacuum_step_hafnia_less_silica_eV": -1.151, "slab_gap_eV": 0.308, "highest_filled_state_shares": {"Si": 0.03, "O": 0.57, "Hf": 0.0, "Ge": 0.0, "Ag": 0.39}, "lowest_empty_state_shares": {"Si": 0.01, "O": 0.47, "Hf": 0.01, "Ge": 0.12, "Ag": 0.4}, "threshold_shift_V": -0.09, "largest_force_left_eV_per_angstrom": 0.124, "dopants": {"Ag": {"effective_coordination_number": 2.36, "oxygen_bond_angstrom": 2.214, "share_of_its_oxygens_on_Si": 0.22, "share_of_its_oxygens_on_Hf": 0.67}, "Ge": {"effective_coordination_number": 3.7, "oxygen_bond_angstrom": 1.757, "share_of_its_oxygens_on_Si": 0.5, "share_of_its_oxygens_on_Hf": 0.36}}, "Si_O_Si_bridges": 44, "oxygens_on_one_Si": 8, "O_O_bonds": 0}, "structure_from_the_learned_potentials": {"cell_angstrom": [10.5, 10.5, 29.0], "elements": "Si Si O O O O Si Si O Si Si Si O O Si O O O O O Si Si Si O Si Si O O Si Si O Si O O O O O Si Si O O O O O O O O O O O Si O Si O O O Si O O O Si O O O O O O O O Si Si O O O O O Hf Hf Hf O O O Hf O O O O O Hf O Hf O Hf O O O O Hf O O Hf O Hf Hf Hf O O Hf Hf O Hf O O O O O Hf O O O O O Hf Hf Hf O Hf O Hf O O O O O O Hf O O O O O Hf O Hf O O Ge O O O Ge Ge O O Ag Ag O O Ag Ge Ag O", "tags": "111011101000100000101010100111110001000011100110010010100101111001100101112111111212122221212121122212221112112222121112212121122211112222221121111111111111111111", "positions_angstrom": [[1.569, 1.579, 11.401], [8.032, 1.12, 9.347], [1.701, 5.596, 9.573], [2.651, 1.291, 7.347], [1.589, 6.471, 12.563], [8.839, 10.358, 13.319], [0.474, 7.569, 13.026], [8.625, 1.405, 6.237], [4.376, 6.135, 12.643], [2.862, 2.906, 7.277], [1.826, 6.92, 8.63], [10.411, 3.842, 6.188], [2.608, 4.458, 13.901], [6.499, 3.457, 7.511], [7.624, 4.631, 7.555], [4.256, 3.054, 6.356], [7.015, 5.874, 6.731], [8.949, 10.359, 5.815], [5.885, 0.026, 14.075], [7.37, 8.236, 5.689], [9.182, 0.929, 12.187], [3.783, 0.12, 7.384], [2.269, 4.134, 9.979], [3.461, 9.398, 6.353], [7.924, 7.664, 11.769], [7.291, 8.768, 8.895], [8.755, 1.414, 7.881], [8.602, 4.577, 14.144], [9.173, 3.74, 12.896], [7.515, 4.043, 10.435], [8.486, 2.276, 12.762], [2.887, 5.456, 12.623], [2.096, 7.242, 5.484], [6.136, 8.044, 8.005], [7.091, 1.838, 5.751], [9.267, 2.428, 16.192], [9.135, 4.276, 7.1], [0.604, 6.722, 5.971], [6.324, 7.329, 6.542], [3.176, 3.6, 8.736], [2.426, 2.122, 12.697], [0.26, 1.11, 12.196], [7.376, 2.492, 9.928], [7.843, 4.937, 9.118], [9.776, 2.42, 5.606], [7.71, 7.865, 10.178], [1.689, 8.331, 9.446], [1.421, 3.504, 6.771], [3.222, 7.095, 7.807], [8.782, 4.358, 11.429], [3.409, 7.758, 6.329], [8.639, 8.682, 7.936], [5.845, 5.398, 12.49], [4.869, 7.239, 5.82], [9.533, 7.522, 12.219], [10.0, 7.893, 5.706], [8.78, 8.806, 6.288], [2.119, 0.325, 10.58], [7.026, 10.352, 9.143], [6.106, 4.448, 11.173], [1.679, 3.116, 13.774], [5.901, 4.545, 13.856], [1.313, 2.858, 10.38], [5.224, 0.85, 7.16], [3.758, 9.966, 8.845], [0.274, 3.658, 13.138], [3.049, 4.489, 11.337], [0.204, 5.249, 5.351], [0.657, 6.54, 7.589], [2.813, 9.42, 10.066], [5.748, 2.313, 6.639], [8.912, 0.608, 10.612], [3.54, 7.642, 17.893], [6.211, 2.461, 20.025], [7.971, 2.524, 23.644], [1.067, 4.302, 18.05], [7.528, 5.975, 18.21], [4.983, 4.209, 19.523], [4.888, 7.736, 19.503], [1.056, 7.677, 18.005], [0.865, 1.157, 17.706], [2.721, 6.029, 23.637], [10.147, 7.774, 19.451], [10.413, 2.527, 23.587], [2.375, 9.343, 15.989], [7.973, 6.023, 23.639], [2.714, 9.528, 23.641], [10.366, 7.78, 21.63], [9.118, 7.776, 23.216], [3.544, 4.274, 17.962], [6.531, 9.524, 22.116], [6.794, 2.971, 15.944], [9.118, 0.773, 23.219], [1.043, 6.037, 19.997], [7.644, 4.27, 21.827], [6.398, 4.232, 18.17], [9.021, 9.508, 19.87], [3.865, 0.775, 23.217], [5.117, 0.774, 21.632], [7.646, 0.772, 21.83], [2.362, 2.612, 18.372], [5.117, 7.773, 21.63], [3.865, 7.777, 23.214], [3.867, 4.276, 23.218], [10.121, 0.792, 19.463], [6.294, 9.538, 20.011], [9.024, 6.062, 19.701], [1.281, 6.029, 22.11], [7.574, 9.517, 18.442], [6.293, 6.082, 19.942], [6.531, 6.023, 22.115], [7.645, 7.775, 21.828], [5.117, 4.274, 21.633], [10.368, 0.775, 21.631], [1.069, 9.649, 19.728], [10.414, 6.028, 23.584], [2.33, 5.982, 18.413], [1.46, 2.353, 15.213], [3.732, 2.527, 19.823], [2.395, 7.779, 21.822], [2.396, 0.778, 21.825], [3.81, 9.49, 19.61], [6.53, 2.521, 22.117], [7.826, 2.559, 17.683], [1.278, 9.528, 22.111], [9.038, 2.536, 19.514], [4.914, 0.826, 19.499], [10.409, 9.528, 23.586], [1.282, 2.527, 22.113], [2.72, 2.528, 23.642], [1.056, 2.465, 19.96], [8.758, 0.581, 17.928], [8.74, 7.855, 17.905], [8.824, 4.42, 17.84], [5.156, 9.524, 23.584], [9.118, 4.272, 23.214], [5.162, 2.524, 23.59], [5.164, 6.028, 23.59], [7.966, 9.524, 23.649], [2.396, 4.277, 21.827], [3.761, 6.001, 19.826], [10.097, 4.294, 19.444], [10.368, 4.273, 21.628], [2.415, 9.381, 18.083], [6.264, 0.733, 17.967], [6.231, 7.861, 17.981], [7.387, 9.587, 13.975], [3.414, 0.838, 17.933], [3.625, 8.68, 11.19], [10.376, 10.358, 15.444], [1.045, 9.166, 14.922], [7.12, 4.444, 15.107], [0.189, 7.537, 14.703], [7.081, 8.897, 12.369], [8.49, 7.732, 15.407], [5.829, 8.268, 15.786], [1.239, 9.038, 13.146], [7.166, 5.907, 16.103], [5.336, 0.779, 15.976], [0.151, 1.467, 16.081], [4.599, 9.642, 12.676], [7.098, 6.42, 12.393]]}, "structure_after_r2SCAN": {"cell_angstrom": [10.5, 10.5, 29.0], "elements": "Si Si O O O O Si Si O Si Si Si O O Si O O O O O Si Si Si O Si Si O O Si Si O Si O O O O O Si Si O O O O O O O O O O O Si O Si O O O Si O O O Si O O O O O O O O Si Si O O O O O Hf Hf Hf O O O Hf O O O O O Hf O Hf O Hf O O O O Hf O O Hf O Hf Hf Hf O O Hf Hf O Hf O O O O O Hf O O O O O Hf Hf Hf O Hf O Hf O O O O O O Hf O O O O O Hf O Hf O O Ge O O O Ge Ge O O Ag Ag O O Ag Ge Ag O", "tags": "111011101000100000101010100111110001000011100110010010100101111001100101112111111212122221212121122212221112112222121112212121122211112222221121111111111111111111", "positions_angstrom": [[1.629, 1.609, 11.336], [8.056, 1.103, 9.333], [1.685, 5.606, 9.572], [2.651, 1.291, 7.347], [1.708, 6.526, 12.458], [8.892, 10.243, 13.171], [0.597, 7.634, 12.894], [8.625, 1.405, 6.237], [4.511, 6.17, 12.53], [2.862, 2.906, 7.277], [1.826, 6.92, 8.63], [10.411, 3.842, 6.188], [2.764, 4.535, 13.803], [6.499, 3.457, 7.511], [7.624, 4.631, 7.555], [4.256, 3.054, 6.356], [7.015, 5.874, 6.731], [8.949, 10.359, 5.815], [6.011, 0.527, 13.591], [7.37, 8.236, 5.689], [9.304, 0.916, 12.134], [3.783, 0.12, 7.384], [2.272, 4.153, 9.954], [3.461, 9.398, 6.353], [8.0, 7.609, 11.759], [7.291, 8.768, 8.895], [8.755, 1.414, 7.881], [8.761, 4.608, 14.011], [9.33, 3.709, 12.818], [7.572, 3.996, 10.409], [8.639, 2.232, 12.796], [3.011, 5.52, 12.517], [2.096, 7.242, 5.484], [6.136, 8.044, 8.005], [7.091, 1.838, 5.751], [9.61, 2.553, 15.988], [9.135, 4.276, 7.1], [0.604, 6.722, 5.971], [6.324, 7.329, 6.542], [3.176, 3.6, 8.736], [2.58, 2.158, 12.555], [0.376, 1.096, 12.203], [7.392, 2.454, 9.92], [7.843, 4.937, 9.118], [9.776, 2.42, 5.606], [7.726, 7.922, 10.205], [1.711, 8.315, 9.487], [1.421, 3.504, 6.771], [3.222, 7.095, 7.807], [8.899, 4.248, 11.339], [3.409, 7.758, 6.329], [8.639, 8.682, 7.936], [5.944, 5.365, 12.444], [4.869, 7.239, 5.82], [9.617, 7.546, 12.156], [10.0, 7.893, 5.706], [8.78, 8.806, 6.288], [2.116, 0.347, 10.5], [7.026, 10.352, 9.143], [6.175, 4.359, 11.181], [1.874, 3.178, 13.642], [5.99, 4.587, 13.857], [1.3, 2.891, 10.355], [5.224, 0.85, 7.16], [3.758, 9.966, 8.845], [0.437, 3.666, 13.036], [3.126, 4.518, 11.261], [0.204, 5.249, 5.351], [0.657, 6.54, 7.589], [2.812, 9.437, 10.047], [5.748, 2.313, 6.639], [9.009, 0.614, 10.564], [4.191, 7.85, 17.446], [6.875, 2.555, 19.562], [8.614, 2.692, 23.309], [1.66, 4.471, 17.698], [8.126, 6.183, 17.971], [5.523, 4.385, 19.205], [5.493, 7.918, 19.188], [1.681, 7.836, 17.675], [1.372, 1.252, 17.441], [3.364, 6.196, 23.302], [10.784, 7.937, 19.145], [11.056, 2.694, 23.252], [2.721, 9.49, 15.623], [8.616, 6.19, 23.304], [3.357, 9.695, 23.306], [11.009, 7.947, 21.295], [9.76, 7.944, 22.881], [4.136, 4.42, 17.623], [7.173, 9.691, 21.781], [7.065, 3.019, 15.86], [9.761, 0.941, 22.884], [1.677, 6.196, 19.64], [8.287, 4.438, 21.492], [6.968, 4.463, 17.914], [9.641, 9.637, 19.589], [4.508, 0.943, 22.882], [5.76, 0.942, 21.297], [8.289, 0.939, 21.495], [2.936, 2.762, 18.012], [5.76, 7.941, 21.295], [4.508, 7.944, 22.878], [4.51, 4.444, 22.883], [10.704, 0.962, 19.214], [6.878, 9.714, 19.686], [9.641, 6.251, 19.416], [1.924, 6.196, 21.775], [8.206, 9.65, 18.175], [6.901, 6.286, 19.64], [7.174, 6.19, 21.78], [8.288, 7.943, 21.493], [5.76, 4.442, 21.298], [11.011, 0.943, 21.296], [1.676, 9.803, 19.402], [11.056, 6.196, 23.249], [2.935, 6.143, 18.032], [1.781, 2.401, 15.064], [4.339, 2.676, 19.459], [3.038, 7.947, 21.487], [3.039, 0.946, 21.49], [4.378, 9.637, 19.269], [7.173, 2.689, 21.782], [8.311, 2.789, 17.619], [1.921, 9.696, 21.776], [9.662, 2.745, 19.276], [5.467, 0.956, 19.166], [11.052, 9.696, 23.251], [1.924, 2.695, 21.778], [3.362, 2.695, 23.307], [1.682, 2.636, 19.62], [9.259, 0.801, 17.764], [9.361, 8.019, 17.579], [9.379, 4.599, 17.573], [5.798, 9.691, 23.249], [9.761, 4.44, 22.879], [5.804, 2.691, 23.255], [5.806, 6.195, 23.255], [8.609, 9.692, 23.314], [3.038, 4.445, 21.492], [4.363, 6.194, 19.438], [10.726, 4.489, 19.132], [11.01, 4.441, 21.293], [2.97, 9.56, 17.75], [6.768, 0.747, 17.574], [6.864, 8.029, 17.696], [7.299, 9.816, 13.758], [3.967, 0.98, 17.578], [3.669, 8.774, 11.21], [10.614, 10.45, 15.274], [1.278, 9.273, 14.718], [7.31, 4.516, 15.001], [0.349, 7.672, 14.567], [7.002, 8.698, 12.473], [8.66, 7.8, 15.18], [5.872, 8.485, 15.704], [1.354, 9.106, 12.931], [7.447, 6.058, 15.876], [6.203, 0.834, 15.627], [0.466, 1.553, 15.924], [4.395, 9.925, 12.71], [7.267, 6.296, 12.307]]}, "run_times": ["melt and quench of 2 cells with the learned potential PET-MAD, 64 runs (162 atoms): 2,078 to 6,622 s each on 4 vCPUs (AMD EPYC, Intel Xeon).", "r²SCAN relaxation, 127 runs (162 atoms): 109 to 910 s each on 16 vCPUs (AMD EPYC, Intel Xeon).", "HSE06 single point, 3 runs (162 atoms): 580 to 706 s each on 16 vCPUs (AMD EPYC)."]}